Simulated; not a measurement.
{"formula": "YGaO3", "space_group": "R-3c", "property": "elastic stiffness", "method": {"name": "r²SCAN, from the stresses under small strains with the atoms relaxed, at 0 K", "program": "dft", "known_error": "In our tests of r²SCAN on semiconductors and insulators without moments, the bulk modulus was typically 6% from the measured one (167 crystals), and the shear modulus 4%, mostly too high (57)."}, "notes": ["The remaining notes are on the crystal's structure and ground state.", "Another structure of this formula, one from the Materials Project in space group P6_3cm, lies 54 meV per atom below the crystal.", "The gap in r²SCAN is typically 20 to 30% too narrow, by our tests."], "caution": "Some of these results are doubtful; see the notes after them.", "values": {"bulk_modulus_GPa": null, "shear_modulus_GPa": null, "young_modulus_GPa": null, "poisson_ratio": null, "elastically_stable": null, "elastic_constants_GPa": null, "density_g_per_cm3": 6.26}, "structure": {"cell": {"a": 5.425, "c": 12.893}, "sites": [["Y", "6a", 0, 0, 0.25], ["Ga", "6b", 0, 0, 0], ["O", "18e", 0.4085, 0, 0.25]], "relaxed_in": "r²SCAN", "starting_structure": "a calculated one from the Open Quantum Materials Database"}, "ground_state": {"method": "r²SCAN", "program": "dft", "energy_above_hull_meV_per_atom": 92, "magnetic_order": "none"}, "notes_on_the_results": {"notes": ["A strain of about 1% moves atoms by up to 0.28 Å, and that cell ends about 3 meV per atom below the relaxed crystal. So the crystal is unstable, or only a small barrier keeps it from a lower structure, and there are no reliable elastic constants. Atoms of the site O move furthest, one of them roughly along [11−1], under the strain ε₁ = −0.2%, ε₂ = −0.8%, ε₆ = −0.9% (x along a and y in the plane of a and b).", "A linear fit to the stresses all the same gives, in GPa, C₁₁ = 219, C₁₂ = 223, C₁₃ = 158, C₃₃ = 299, C₄₄ = 88.0, C₁₄ = 29.7 (atoms relaxed under strains of about 1%, x along a and y in the plane of a and b). By those the crystal would be mechanically unstable, but such a fit can't show that it is. These numbers may be far off, and don't count as results.", "That fit includes the lower structure's stress, so its numbers aren't this crystal's.", "The remaining notes are on the crystal's structure and ground state.", "Another structure of this formula, one built by analogy in space group Pnma, lies 61 meV per atom below the crystal."]}, "run_times": {"this_property": ["r²SCAN relaxation in a fixed cell for the elastic constants, 4 runs (10 atoms, 243 k-points): from 4 s (3 steps) to 19 s (5 steps) on 16 vCPUs, summing to 45 s."]}}